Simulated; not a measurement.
{"formula": "Tl2AlF5", "space_group": "Cmcm", "property": "relaxed structure and formation energy", "method": {"name": "r²SCAN", "program": "our DFT code", "known_error": "On oxides and halides in our tests, it missed measured formation enthalpies by 0.07 eV per atom and volumes by 1% on average. Its competing phases and elements may have used any of our builds. Put on one zero, their energies agreed within 0.13 meV per atom in nine of ten, but about one magnetic run in fifty ended in another state."}, "notes": ["The values with spin–orbit coupling rest on a further run, with no atom moved. All the others leave it out. In our tests on six compounds, our DFT code and VASP differed by 0.01 eV per atom on average in the coupling's effect on the formation energy.", "The hull is built from a list of measured and predicted phases of these elements, in the same method. Most of those were relaxed by a learned potential and then loosely by DFT, which in a few left the potential's cell as it was.", "Without spin–orbit coupling, which lowers free atoms of Tl, Pb, Bi and Po, the cohesive energy is too high.", "A label such as F1 counts that element's sites, in the structure's order.", "The formation energy is relative to hcp Tl, fcc Al and F₂ molecules.", "The relaxed crystal is itself among the listed phases, one from the Materials Project.", "Without spin–orbit coupling, the gap in r²SCAN of a halide of Tl or Pb is typically about 10% too narrow.", "With spin–orbit coupling a gap in r²SCAN is usually too narrow, so it needn't be nearer the real one than the gap without."], "caution": "Some of these results are doubtful; see the notes after them.", "values": {"formation_energy_eV_per_atom": -2.921, "energy_above_hull_meV_per_atom": 12, "cohesive_energy_eV_per_atom": 4.44, "band_gap_eV": 4.25, "density_g_per_cm3": 6.06, "volume_Å3_per_atom": 18.17, "magnetic_order": "none", "formation_energy_with_spin_orbit_eV_per_atom": -2.87, "band_gap_with_spin_orbit_eV": 4.11, "dimensions_of_bonding": 3, "is_polar": false, "nearest_neighbours_Å": {"Al–F": 1.79, "Tl–F": 2.9}, "neighbours": {"Tl": "10 F at 2.90 to 3.14 Å", "Al": "6 F (4 at 1.79 and 2 at 1.86 Å) [AlF₆ octahedron]", "F1": "2 Al at 1.86 Å (178° apart) and 4 Tl (2 at 3.10 and 2 at 3.14 Å)", "F2": "1 Al at 1.79 Å and 4 Tl (2 at 2.91 and 2 at 2.93 Å)", "F3": "1 Al at 1.79 Å and 4 Tl (2 at 2.90 and 2 at 2.94 Å)"}, "shortest_distances_of_other_pairs_Å": {"Tl–Al": 3.63, "Al–Al": 3.73, "Tl–Tl": 3.73}, "lowest_mixture_of_other_formulas": [{"formula": "Tl3AlF6", "space_group": "Pnma", "share_of_atoms": 0.625, "formation_energy_eV_per_atom": -2.735, "structure_is_by_analogy": true}, {"formula": "TlAlF4", "space_group": "C2/c", "share_of_atoms": 0.375, "formation_energy_eV_per_atom": -3.263, "structure_is_from": "the Materials Project"}], "energy_above_that_mixture_meV_per_atom": 12}, "measured": ["The calculation began from the structure of COD 1010159 (Brosset, Zeitschrift für anorganische und allgemeine Chemie, 1937, doi:10.1002/zaac.19372350119).", "Measured: volume 19.32 Å³/atom (diffraction)."], "structure": {"cell": {"a": 8.831, "b": 8.831, "c": 7.456}, "sites": [["Tl", "8g", 0.2494, 0.252, 0.25], ["Al", "4a", 0, 0, 0], ["F", "4c", 0, 0.0042, 0.25], ["F", "8e", 0.203, 0, 0], ["F", "8f", 0, 0.203, 0.5048]], "relaxed_in": "r²SCAN", "before_relaxation": {"source": "a measured one from the Crystallography Open Database", "space_group": "Cmcm", "cell": {"a": 8.24, "b": 10.06, "c": 7.46}, "sites": [["Tl", "8g", 0.2, 0.29, 0.25], ["Al", "4a", 0, 0, 0], ["F", "4c", 0, 0.033, 0.25], ["F", "8e", 0.23, 0, 0], ["F", "8f", 0, 0.19, 0.54]]}}, "notes_on_the_results": {"notes": ["DFT reaches this structure both by itself and after a learned potential has taken the relaxation's first steps. No distortion of lower symmetry was looked for, except any that an order of spins or orbitals brings, so the crystal may be unstable against one.", "The crystal's relaxation moved far from the starting structure.", "Its volume ends 6% smaller and its cell's b ends 12% shorter than in the measured structure from which it began, which is beyond the usual error.", "The crystal's structure is within 0.1 Å of space group P4/mmm.", "Through its 10 F, Tl shares faces with 6 Tl and 4 Al, and corners with 10 Tl. Through its 6 F, Al shares faces with 8 Tl, and corners with 2 Al (Al–F–Al 178°).", "No moments survive from a start with parallel spins.", "Whether the band gap is direct is left open, since the calculated cell is nearly 2 copies of a smaller one, whose bands it folds together."]}, "run_times": {"relaxation_and_ground_state": ["Our DFT code, r²SCAN single point, 3 runs (16 atoms, 32 k-points): from 10 s to 20 s (spin-polarised) on 4 vCPUs (AMD EPYC), summing to 45 s.", "Our DFT code, r²SCAN relaxation, 4 runs (16 atoms): from 12 s (32 k-points, 4 steps) to 22 s (32 k-points, 11 steps) on 4 vCPUs (AMD EPYC), summing to 69 s.", "Our DFT code, r²SCAN relaxation (16 atoms, 144 k-points, 2 steps): 8 s on 16 vCPUs (AMD EPYC).", "Our DFT code, r²SCAN single point with band energies (16 atoms, 32 k-points, bands at 57 k-points): 6 s on 16 vCPUs (AMD EPYC).", "Our DFT code, r²SCAN single point with band energies (16 atoms, 32 k-points, bands at 8 k-points): 9 s on 4 vCPUs (AMD EPYC).", "Our DFT code, r²SCAN+SOC single point with band energies, 2 runs (16 atoms, 32 k-points): 11 s (with a search for the band edges over many further k-points) and 12 s (bands at 11 k-points) on 16 vCPUs (AMD EPYC).", "Together these used 18 vCPU-minutes."]}}